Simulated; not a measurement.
{"formula": "K4H3Cl", "space_group": "Cmmm", "property": "band gap", "method": {"name": "HSE06, without phonons or spin–orbit coupling, but for the values that name the coupling", "program": "dft"}, "notes": ["Coordinates of k are in the reciprocal axes of the conventional cell."], "structure": {"cell": {"a": 8.257, "b": 11.674, "c": 4.116}, "sites": [["K", "4g", 0.2685, 0, 0], ["K", "4j", 0, 0.2587, 0.5], ["H", "2c", 0.5, 0, 0.5], ["H", "4e", 0.25, 0.25, 0], ["Cl", "2d", 0, 0, 0.5]], "relaxed_in": "r²SCAN+rVV10", "starting_structure": "a calculated one from the Alexandria database"}, "values": {"band_gap_eV": 4.75, "gap_type": "direct", "valence_top_at": "Γ", "conduction_bottom_at": "Γ", "least_direct_gap_eV": 4.75, "band_gap_with_spin_orbit_eV": 4.75}, "ground_state": {"method": "r²SCAN+rVV10", "program": "dft", "energy_above_hull_meV_per_atom": 18, "band_gap_eV": 4.08, "magnetic_order": "none"}, "notes_on_the_results": {"notes": ["The valence bands are as high at the zone-boundary point k = (0, 1, 0.5), to within 0.01 eV.", "Spin–orbit coupling doesn't change the gap in r²SCAN on this structure, and so is taken not to change HSE06's."], "on_the_method": {"known_error": "In our tests on ten ionic halides to which it gave 4 to 6 eV, HSE06 was 1.1 to 2.6 eV narrower than the measured band gap."}}, "run_times": {"this_property": ["HSE06 single point with band energies (8 atoms, 45 k-points, bands at 6 k-points): 9 s on 16 vCPUs (Intel Xeon).", "r²SCAN single point, 2 runs (8 atoms): 4 s (54 k-points) and 21 s (224 k-points) on 4 vCPUs (Intel Xeon).", "r²SCAN single point with band energies, 2 runs (8 atoms, 54 k-points): 11 s (bands at 76 k-points) and 14 s (bands at 22 k-points) on 4 vCPUs (Intel Xeon).", "r²SCAN+SOC single point with band energies (8 atoms, 54 k-points, with a search for the band edges over many further k-points): 7 s on 16 vCPUs (Intel Xeon).", "Together these used 7.6 vCPU-minutes.", "Of these, the runs added for a study of the band edges with spin–orbit coupling (methods run: r²SCAN, r²SCAN+SOC) used 5.2 vCPU-minutes.", "A calculation may also rest on runs that weren't added for it."]}}